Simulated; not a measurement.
{"formula": "Ca2VO3", "space_group": "P-3m1", "property": "magnetocrystalline anisotropy and orbital moments", "method": {"name": "r²SCAN with spin–orbit coupling, in the projected form, by second variation", "program": "dft", "known_error": "On insulators with first-row d³ or high-spin d⁵ ions in our tests, it missed the measured anisotropy by up to 0.35 meV per magnetic atom. On eight of those in the DFT code, second variation missed by up to 0.13 meV, which was half of that crystal's measured value, and gave the wrong sign for one with a tiny anisotropy. r²SCAN has no unique form for spins that can tilt. On 60 random magnets with small cells, in the DFT code but with older PAW data and coarser k-meshes, the spin–orbit part in its multicollinear form, which we trust less, differed from the projected form's by a median of 21%, and had the other sign for 6. In the projected form, second variation came within 10% of self-consistent runs for 56 of the 58 of those that had both."}, "notes": ["These values belong to the calculated collinear order, which may well not be the real one, and another order would have others.", "Spin–orbit coupling is added to the collinear state by second variation. In r²SCAN the spin moments within atomic spheres are V ±2.18 μB. This calculation leaves out the U, so its moments and gap differ from the ground state's. Without spin–orbit coupling, and on a rough k-mesh, the gap is about 1.9 eV.", "The anisotropy is for 0 K, and includes the dipolar energy. We haven't tested the orbital moments against measurements.", "The remaining notes are on the crystal's structure and ground state.", "In our tests on oxides, the gap in r²SCAN with a U missed measured ones by 0.5 eV on average, and was about as often too wide as too narrow.", "r²SCAN+U can choose the wrong magnetic order, or give one to a crystal that really has none."], "caution": "The crystal's structure or ground state is in some doubt; see the notes after the results.", "values": {"anisotropy_constant_MJ_per_m3": 0.092, "anisotropy_energy_meV_per_magnetic_atom": 0.042, "easy_axis": "[0.03 0.06 1]", "hard_axis": "a", "direction_is_clear_of_the_known_error": false, "orbital_moments_μB": {"spins along [0.03 0.06 1]": {"V": -0.026}, "spins along [0.50 1 −0.01]": {"V": -0.022}}}, "structure": {"cell": {"a": 3.285, "c": 7.888}, "sites": [["Ca", "2d", "1/3", "2/3", 0.3215], ["V", "1a", 0, 0, 0], ["O", "1b", 0, 0, 0.5], ["O", "2d", "1/3", "2/3", 0.8547]], "relaxed_in": "r²SCAN+U (U = 1 eV on V)", "starting_structure": "a calculated one from the Open Quantum Materials Database"}, "ground_state": {"method": "r²SCAN+U", "program": "dft", "energy_above_hull_meV_per_atom": 27, "magnetic_order": "antiferromagnetic"}, "notes_on_the_results": {"notes": ["In the calculated order, spins are opposed in 2/3 of the V–V pairs at 3.29 Å. The real crystal's pattern can be another.", "The easiest direction comes out as [0.03 0.06 1]. Spins along [0.50 1 −0.01] cost 0.042 meV per magnetic atom more, and along a, the hardest, 0.069. The barrier between the first two is K = 0.092 MJ/m³. K is less than semilocal functionals usually miss by in an insulator, so which direction is easier isn't settled. The order has less symmetry than the crystal, and this is for the domain whose spins are reversed by the shortest step along [110] and kept by that along a.", "In meV per magnetic atom, the energy along [0.50 1 −0.01] less that along [0.03 0.06 1] is made of +0.041 from spin–orbit coupling in second variation and +0.001 from the dipolar fields between the atoms (without a sample's shape). Half the change in each element's spin–orbit energy is Ca +0.000, V +0.042, O +0.000. That splits what two elements cause together equally between them, and would add up to the first part if second order were exact.", "Orbital moments are means over a site's atoms, projected on orthogonalised (Löwdin) atomic orbitals, in second variation, and positive where parallel to the atom's spin.", "The dipolar part is summed over the spin density of the run without spin–orbit coupling. It leaves out each atom's field on itself, taking an atom to be all the points that lie nearest to it. With touching spheres as the atoms, it would be +0.007 meV per magnetic atom, in place of +0.001.", "In its projected form, r²SCAN sees the spin density only along the direction that is being tested, so a tilt of the spins away from that direction has no exchange field.", "The finest k-mesh has 288 points, with a smearing of 0.05 eV. The directions are compared by their free energies at that smearing. The PAW data and the cutoff, of 594 eV, are the defaults of the DFT code.", "The remaining notes are on the crystal's structure and ground state.", "The lowest calculated mixture of competing phases rests on the fitted energy of V, with which that metal's compounds are usually off by 0.1 eV for each of its atoms, and seldom by over 0.3. Alloys and other metal-rich compounds of V are left out in r²SCAN+U, and one of them might lower the mixture.", "A non-collinear magnetic order, of which none was calculated, is likely to be lower.", "In its magnetic order, a distortion shifts atoms by up to 0.03 Å, which is averaged out in the structure that is given."]}, "run_times": {"this_property": ["r²SCAN single point (24 atoms, 36 k-points, spin-polarised): 33 s on 4 vCPUs (Intel Xeon).", "NumPy and SciPy, dipolar sum over the spin density: 21 s on 4 vCPUs (Intel Xeon).", "r²SCAN single point with force-theorem magnetic anisotropy, continued from the converged state (24 atoms, 36 k-points, 288-point k-mesh for the non-self-consistent bands, spin-polarised): 7.9 min on 4 vCPUs (Intel Xeon).", "Together these used 35 vCPU-minutes."]}}